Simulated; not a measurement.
{"formula": "BaPa2F11", "space_group": "Ibam", "property": "Bader charges", "method": {"name": "r²SCAN, with Bader's analysis of the density", "program": "our DFT code", "known_error": "In our tests on over 100 crystals, our DFT code's and VASP's mean charges of an element differed by 0.01 e in the median, and by about 0.3 e at most, in perchlorates, where our DFT code's match a calculation with all the electrons."}, "notes": ["A Bader charge is not an oxidation state: in a salt it's usually smaller, and in an alloy it also counts how the atoms share the space.", "Our own script averages the atoms' charges, and gives any maximum of the density on a bond between two like atoms of a non-metal or metalloid to those atoms.", "Electrons between the atoms, as in an electride, count as an atom's unless the density has a maximum there.", "The values leave out spin–orbit coupling.", "The remaining notes are on the crystal's structure and ground state.", "Few compounds of Pa have been made, so a missing competing phase is likelier than usual.", "A partly filled 5f shell has several states in r²SCAN, and a calculation can end in one that is up to 0.1 eV per atom above the lowest, with another gap and another ranking of the magnetic orders.", "r²SCAN can give a metal moments that are too large, or that the real one lacks, and can choose the wrong order."], "caution": "The crystal's structure or ground state is in some doubt; see the notes after the results.", "structure": {"cell": {"a": 8.557, "b": 10.814, "c": 12.221}, "sites": [["Ba", "4a", 0, 0, 0.25], ["Pa", "8j", 0.1422, 0.3194, 0], ["F", "4d", 0.5, 0, 0], ["F", "8j", 0.1331, 0.7159, 0], ["F", "16k", 0.0942, 0.1918, 0.1297], ["F", "16k", 0.2395, 0.0766, 0.3761]], "relaxed_in": "r²SCAN", "starting_structure": "a calculated one from the Alexandria database"}, "values": {"mean_charges_e": {"Ba": 1.79, "Pa": 3.15, "F": -0.74}, "mean_basin_volumes_Å3": {"Ba": 24.5, "Pa": 16.3, "F": 16.8}}, "ground_state": {"method": "r²SCAN", "program": "our DFT code", "energy_above_hull_meV_per_atom": 24, "magnetic_order": "ferromagnetic", "kind_of_order_is_decided_in_this_method": false}, "notes_on_the_results": {"notes": ["The basins leave out 14% of the cell, where the density is under 0.001 electrons per bohr³.", "The remaining notes are on the crystal's structure and ground state.", "The ground state's moments on protactinium are the spins alone, without the orbital moments that spin–orbit coupling brings. The real moments on protactinium, and their order, may be quite different, or they may vanish.", "The magnetic order is undecided, since the lowest states are too close to rank with confidence.", "The ground state's Fermi level lies less than 0.1 eV above a gap of about 4.9 eV, with 2 electrons between them for every 28 atoms, and less than 0.1 eV below a gap of about 0.7 eV, with 2 holes between them for every 28 atoms. r²SCAN puts the filled 5f levels of protactinium too high and the empty ones too low, which can close a gap, and then makes its magnetic order unreliable. Such salts are usually insulators, so the real crystal may well have a gap."]}, "run_times": {"this_property": ["Our DFT code, r²SCAN single point with Bader charges (28 atoms, 144 k-points, spin-polarised): 2.1 min on 16 vCPUs (Intel Xeon)."]}}